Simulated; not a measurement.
{"property": "adsorption energy", "adsorbate": "triazole", "adsorbate_name": "1,2,4-triazole", "adsorbate_formula": "C2H3N3", "surface": "bare θ-TaN(0001), ending in Ta", "series": ["Adsorption of aromatic rings on bare θ-TaN(0001), ending in Ta, changing the ring"], "definition": "The energy of the slab with one adsorbate, less those of the relaxed clean slab and the free adsorbate, so that a negative one means binding. It has no zero-point, thermal or spin–orbit term.", "method": "Plane-wave PAW DFT, with a dipole correction and Gaussian smearing of 0.2 eV, extrapolated to none. r²SCAN+rVV10 relaxed the slabs at a cutoff of 570 eV with a shifted 2×2 mesh, and their energies are single points with a shifted 3×3 mesh. rev-vdW-DF2 and vdW-DF2 each relaxed the lowest structure and its references again, with no search of its own (so a looser form may be lower in it) and with the slab scaled to its own lattice, at 510 eV (570 for vdW-DF2). The free adsorbate is in a box, at Γ with 0.01 eV of smearing. The DFT code's cutoffs are the middle of a smooth edge, and its single points have its search for lower electronic states. The slab's runs have no spin.", "slab": "The slab was cut from the bulk crystal, with 7 atomic layers, and Ta outermost on both sides. The lowest 3 are held at the bulk's places. Its cell has 48 Ta and 36 N, and one adsorbate on one side, which is 1.12 per nm².", "search": "The learned potential PET-MAD with D3 and another learned potential proposed poses from 240 starts and 48 further moves. DFT took a few steps in 10 trials, and went on to relax 4. The search was for the whole molecule, and didn't look for its reactions, whose products may lie much lower. Starts were put in contact, so a barrier may lie between the gas and a structure here.", "known_errors": "Against 5 measured energies of small molecules on RuO₂, IrO₂ and TiN, r²SCAN+rVV10 failed our check. It missed them by 0.47 eV on average (41% of their mean), mostly binding too strongly. The other methods' errors in the energies were 31% in rev-vdW-DF2, 17% in vdW-DF2 and 36% in RPBE. Against the RPA on its own structures, on Cu, Ru, Mo and TiN, r²SCAN+rVV10 bound molecules more strongly by 0.42 eV on average (44%, in 38 cases), and atoms and radicals by 0.45 eV (12%, in 17). rev-vdW-DF2 did so by 21% and 13%. In 70 random cases, two searches that were at least as thorough as this one differed by over 0.05 eV in five (by up to 1.2 eV, or about 50%), and in a sixth only one of them found a minimum with the molecule whole. So a lower structure is missed in a few per cent or more. In 25 cases, 1.3 to 2 times the area moved the energy by 0.02 eV on average (1%), and 0.19 at most. On ten metallic faces two more held layers moved CO's and O's energies by 0.06 eV on average (2%), and by 0.13 at most.", "notes": ["θ-TaN has the structure of WC, and isn't the usual hexagonal phase, ε. Barrier films are mostly cubic or amorphous.", "The energies here count from a higher, metastable form."], "adsorption_energy_eV": {"r²SCAN+rVV10": -3.43, "rev-vdW-DF2": -2.96, "vdW-DF2": -1.78}, "agreement": "The 3 functionals agree on the sign. They span 1.65 eV, or 48% of r²SCAN+rVV10's value.", "log10_of_the_desorption_rate_per_s": {"about": "Only an estimate, which takes the binding energy for the barrier. Its prefactor of 1e16 per second is assumed, and could be off by two or three powers of ten. Each 0.1 eV of error in the energy is about another, and r²SCAN+rVV10 mostly binds too strongly, so the true rate is probably higher, and may lie outside the range. A reaction may come first.", "150 °C": {"r²SCAN+rVV10": -25, "range_over_the_functionals": [-25, -5]}, "300 °C": {"r²SCAN+rVV10": -14, "range_over_the_functionals": [-14, 0]}}, "in_r²SCAN+rVV10": {"geometry": {"about": "A bond here is a distance within 0.4 Å of the sum of two covalent radii, or 0.3 Å with H.", "binding": "1 of its C is bonded to 1 Ta of the surface; 1 of its N is bonded to 2 Ta of the surface; 2 of its N are each bonded to 1 Ta of the surface; 1 of its C is bonded to 2 Ta of the surface.", "bonds_to_the_surface": {"adsorbate C (which had bonds to 1 H and 2 N) to surface Ta (which had 3 N among its neighbours)": {"ang": [2.19, 2.36, 2.39], "bond_index_ICOBI": [0.43, 0.28, 0.36]}, "adsorbate N (which had bonds to 1 C and 1 N) to surface Ta (which had 3 N among its neighbours)": {"ang": [2.16, 2.26], "bond_index_ICOBI": [0.55, 0.41]}, "adsorbate N (which had bonds to 2 C) to surface Ta (which had 3 N among its neighbours)": {"ang": [2.22], "bond_index_ICOBI": [0.42]}, "adsorbate N (which had bonds to 1 C, 1 H and 1 N) to surface Ta (which had 3 N among its neighbours)": {"ang": [2.25], "bond_index_ICOBI": [0.42]}}, "height_of_its_lowest_N_over_the_outermost_Ta_ang": 1.61, "its_most_changed_bonds_free_and_adsorbed_ang": {"C–N": [[1.345, 1.482], [1.322, 1.441], [1.318, 1.437], [1.359, 1.415]], "N–N": [[1.35, 1.482]], "C–H": [[1.078, 1.108], [1.078, 1.087]]}, "largest_move_in_the_slab_but_for_H_ang": {"Ta": 0.11}, "shortest_distance_to_its_periodic_images_ang": 6.71}, "parts_of_the_energy_eV": {"straining_the_slab": 0.24, "straining_the_adsorbate": 4.46, "joining_the_two_in_those_shapes": -8.13}, "rVV10's_term_within_the_whole_eV": -0.55, "bader_charges_e": {"net_on_the_adsorbate's_atoms": -1.7, "at_its_closest_bonds_before_and_after": {"adsorbate N (which had bonds to 2 C)": [-1.18, -1.08], "adsorbate N (which had bonds to 1 C, 1 H and 1 N)": [-0.85, -0.81], "adsorbate N (which had bonds to 1 C and 1 N)": [-0.7, -0.92], "adsorbate C (which had bonds to 1 H and 2 N)": [1.05, 0.4]}}, "dipole_of_the_free_adsorbate_debye": 2.85, "work_function_clean_and_covered_eV": [5.23, 4.09], "d_band_centre_of_the_clean_site_from_the_fermi_level_eV": {"Ta": 1.42}, "other_relaxed_structures": [{"binding": "3 of its N are each bonded to 1 Ta of the surface; 2 of its C are each bonded to 2 Ta of the surface.", "closest_bonds": ["adsorbate N (which had bonds to 2 C) to surface Ta (which had 3 N among its neighbours), 2.07 Å", "adsorbate N (which had bonds to 1 C and 1 N) to surface Ta (which had 3 N among its neighbours), 2.08 Å"], "energy_from_the_same_zero_eV": -3.42}, {"binding": "3 of its N are each bonded to 1 Ta of the surface; 1 of its C is bonded to 3 Ta of the surface; 1 of its C is bonded to 2 Ta of the surface.", "closest_bonds": ["adsorbate N (which had bonds to 2 C) to surface Ta (which had 3 N among its neighbours), 2.07 Å", "adsorbate N (which had bonds to 1 C and 1 N) to surface Ta (which had 3 N among its neighbours), 2.12 Å"], "energy_from_the_same_zero_eV": -3.41}], "structure": {"about": "In Å, from the slab's nearest atom, with z along the outward normal.", "cell_ang": [[10.15, 0.0, 0.0], [-5.075, 8.79, 0.0], [0.0, 0.0, 30.0]], "adsorbate": ["C -0.62 -2.48 1.99", "N 0.13 -3.69 2.03", "C 1.49 -3.31 1.74", "N 1.65 -1.86 1.98", "N 0.28 -1.44 1.59", "H -1.44 -2.30 2.68", "H 2.23 -3.96 2.24", "H 1.86 -1.57 2.94"], "nearest_atoms_of_the_slab": ["Ta 0.00 0.00 0.00", "Ta -0.01 -2.96 -0.06", "Ta 2.67 -1.47 0.02", "Ta 2.64 -4.43 -0.03", "Ta -2.54 -1.49 -0.03", "Ta 0.02 -5.89 0.01", "N 0.89 -1.48 -1.48", "Ta -2.56 -4.46 -0.04", "N 0.88 -4.44 -1.49", "N -1.67 -2.95 -1.50", "N 3.43 -2.94 -1.50", "Ta 5.14 -2.95 -0.04"]}}, "as_the_other_functionals_relaxed_it": {"rev-vdW-DF2": {"lattice_longer_by_percent": 0.3, "binding": "1 of its N is bonded to 2 Ta of the surface; 1 of its C is bonded to 1 Ta of the surface; 2 of its N are each bonded to 1 Ta of the surface; 1 of its C is bonded to 2 Ta of the surface.", "bond_from_its_N_to_Ta_ang": 2.15}, "vdW-DF2": {"lattice_longer_by_percent": 2.7, "binding": "1 of its N is bonded to 2 Ta of the surface; 2 of its N are each bonded to 1 Ta of the surface; 1 of its C is bonded to 1 Ta of the surface; 1 of its C is bonded to 2 Ta of the surface.", "bond_from_its_N_to_Ta_ang": 2.19}}, "orbital_levels_from_the_vacuum_eV": {"about": "An empty level within 1.2 eV of the vacuum is left out.", "r²SCAN+rVV10": {"free_adsorbate": {"highest_filled": -6.96}}}, "runs_below": "They are those on the slab with its adsorbate, and any that ran out of memory. The references' had like inputs, and are left out with their warnings. The first steps were stopped after six on purpose, which the DFT code can call a failure.", "run_times": ["relaxations with a learned potential, and not DFT (92 atoms): 31 s on one shared H100.", "search for poses with the learned potential PET-MAD-S 1.6.0 and D3 (92 atoms): 731 s on 16 vCPUs (AMD EPYC).", "r²SCAN+rVV10 first steps from several poses in the DFT code, 3 runs (92 atoms): 935 to 2,223 s each on 8 vCPUs (Intel Xeon).", "r²SCAN+rVV10 relaxation, 3 runs (92 atoms): 236 to 370 s each on 8 vCPUs (AMD EPYC, Intel Xeon).", "run in the DFT code that needed more memory, 3 runs: 762 to 1,227 s each on 8 vCPUs (AMD EPYC, Intel Xeon).", "r²SCAN+rVV10 single point, 2 runs (92 atoms): 1,237 to 1,720 s each on 16 vCPUs (Intel Xeon).", "r²SCAN+rVV10 single point, 2 runs (92 atoms): 747 to 1,006 s each on 8 vCPUs (AMD EPYC).", "rev-vdW-DF2 relaxation (92 atoms): 371 s on 8 vCPUs (AMD EPYC).", "rev-vdW-DF2 single point (92 atoms): 152 s on 8 vCPUs (AMD EPYC).", "vdW-DF2 relaxation (92 atoms): 365 s on 8 vCPUs (AMD EPYC).", "vdW-DF2 single point (92 atoms): 186 s on 8 vCPUs (AMD EPYC)."]}